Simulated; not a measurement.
{"material": "amorphous SiO₂/largely crystalline HfO₂ with an oxide layer of 75% Zr and 25% Y", "family": "dipole layers between amorphous silica and largely crystalline hafnia", "design": {"dopant": "Y", "codopant": "Zr", "share": 75}, "added_cations_1e14_per_cm2": {"Y": 1.81, "Zr": 5.44}, "method": "Learned potentials made this structure. NEP89 quenched the two films, and PET-MAD relaxed them, and then, with every mass set to 25 u, melted the middle of the stack at 5000 K, held it at 3200 K for 4.5 ps, cooled it to 1400 K in 9 ps and then to 100 K, and relaxed it. r²SCAN at 500 eV (PAW, Γ point, dipole correction) then relaxed it for up to 12 steps, towards 0.12 eV/Å. Atoms tagged 0 stayed where the potentials put them, and those tagged 2 moved as one body. The undoped stacks' and crystalline oxides' values were calculated beforehand in the DFT code, with the same PAW files. A threshold shift is the vacuum step of a blank, which is the same stack with a layer of HfO₂, less this stack's.", "check_against_measurements": "This method missed its check: for six elements, differences between mean shifts were 0.32 V off, where 0.25 was allowed and predicting no change gives 0.44. That supports a large change's direction, and not its size. The other quantities are unchecked. Measured with Y alone, in other stacks: −0.14 V for 0.1 nm of its oxide, and −0.22 V for 0.7 nm (Zheng et al., IEEE Transactions on Electron Devices, 2022). No measured shift was compared for Zr.", "limits": "There is no silicon channel, gate metal or fixed charge, and the layer was put at the interface by hand. The potentials have no explicit long-range electrostatics. PET-MAD's energies favour large dipoles more than r²SCAN's do, so it probably exaggerates differences between layers. The slab's free faces can set its gap. The melt's height is fixed by an assumed volume for each oxide, which the added thickness mostly repeats.", "note": "This is one small glass. Its step scatters from glass to glass by 0.6 to 1.2 V, depending on the layer, so only the mean of many is a prediction. A state's shares are as the DFT code divides it among the atoms, and another division would give other shares.", "zero_of_the_shifts": "The blank only adds HfO₂ to HfO₂, which should shift nothing, yet its vacuum step lies 0.26 ± 0.05 V from that of the stack with no layer, for an unknown cause. So the zero of these shifts is unsure by about that much, and those from the blank were mostly more negative than the measured ones. This layer's mean shift is negative from the blank and positive from the stack with no layer, so the calculation doesn't show which way it moves a threshold.", "threshold_shift_of_all_cells_V": {"mean": -0.12, "standard_error": 0.061, "cells": 127, "mean_from_the_stack_with_no_layer": 0.141}, "r2SCAN": {"vacuum_step_hafnia_less_silica_eV": -0.101, "slab_gap_eV": 4.027, "highest_filled_state_shares": {"O": 0.95, "Si": 0.0, "Hf": 0.05, "Zr": 0.0, "Y": 0.0}, "lowest_empty_state_shares": {"O": 0.5, "Si": 0.05, "Hf": 0.11, "Zr": 0.32, "Y": 0.01}, "threshold_shift_V": -1.282, "largest_force_left_eV_per_angstrom": 0.108, "dopants": {"Y": {"effective_coordination_number": 5.36, "oxygen_bond_angstrom": 2.263, "share_of_its_oxygens_on_Si": 0.54, "share_of_its_oxygens_on_Hf": 0.46}, "Zr": {"effective_coordination_number": 5.18, "oxygen_bond_angstrom": 2.064, "share_of_its_oxygens_on_Si": 0.45, "share_of_its_oxygens_on_Hf": 0.36}}, "Si_O_Si_bridges": 41, "oxygens_on_one_Si": 14, "O_O_bonds": 0}, "structure_from_the_learned_potentials": {"cell_angstrom": [10.5, 10.5, 29.0], "elements": "O O O O O O O O Si O Si O O O Si O Si O O Si O Si O O Si Si Si O O O Si O O O Si O Si O O O Si O O O O O O O O Si Si Si Si O Si O O O O Si O O Si O Si O Si O O O Si Si Hf O O Hf Hf O O O O Hf O O O O O Hf O Hf O O O O Hf O O Hf O Hf O Hf O O O O O O Hf O O O O Hf Hf Hf O Hf O O Hf O O O Hf O Hf O O O Hf Hf O O Hf O Hf O O O Hf O Hf O O O Zr O Zr Zr Zr O O O O O O Zr Zr O O Y O O O Y O", "tags": "00101010110110110010100000011110010101010110100010100010111100111010101121212222121221211112112121121212221122221211212211212212212211211112121111111111111111111111111", "positions_angstrom": [[5.346, 7.885, 5.398], [6.791, 5.822, 5.799], [8.03, 0.908, 12.26], [0.037, 2.566, 6.614], [4.178, 5.714, 17.883], [3.437, 4.273, 8.033], [5.825, 4.819, 16.12], [1.665, 0.792, 5.646], [6.963, 7.756, 11.221], [7.771, 2.349, 10.138], [1.586, 2.216, 6.408], [7.299, 5.009, 9.825], [2.931, 10.116, 13.131], [2.336, 8.826, 7.145], [7.784, 0.88, 9.344], [1.667, 3.393, 9.772], [7.77, 0.373, 6.247], [4.191, 5.452, 5.775], [7.33, 4.299, 12.54], [1.474, 7.513, 7.621], [2.465, 5.526, 15.15], [8.383, 5.905, 6.068], [7.542, 0.557, 7.843], [5.347, 9.317, 7.595], [9.937, 8.491, 5.858], [5.214, 8.133, 8.71], [2.143, 9.734, 5.784], [8.478, 8.104, 15.889], [6.078, 6.432, 11.626], [3.948, 8.329, 9.718], [1.816, 9.273, 12.402], [5.153, 6.782, 7.794], [8.458, 3.424, 7.934], [4.169, 9.907, 17.833], [2.932, 2.97, 8.848], [1.789, 9.69, 10.772], [5.375, 6.476, 6.197], [8.522, 7.45, 11.481], [8.534, 5.994, 7.694], [2.652, 2.72, 14.758], [9.028, 3.075, 6.436], [6.606, 0.092, 10.102], [9.898, 4.792, 9.778], [8.937, 9.77, 5.948], [1.144, 4.843, 11.873], [9.098, 7.178, 5.322], [3.725, 9.862, 5.343], [1.899, 6.135, 6.842], [9.27, 0.526, 9.991], [8.52, 4.809, 8.804], [6.642, 0.16, 11.718], [2.922, 4.879, 6.602], [5.168, 9.394, 5.966], [10.449, 7.977, 7.313], [9.847, 4.936, 15.338], [0.84, 8.941, 5.08], [6.526, 8.029, 9.659], [10.155, 2.698, 11.442], [0.213, 1.13, 14.222], [0.474, 3.928, 10.699], [6.382, 10.398, 5.533], [2.355, 1.893, 7.795], [2.453, 8.262, 10.285], [4.004, 2.177, 9.774], [8.944, 1.702, 11.131], [8.192, 1.866, 5.739], [4.547, 2.461, 11.277], [2.261, 3.598, 5.811], [1.595, 7.364, 9.242], [8.988, 4.465, 5.584], [3.695, 9.656, 16.294], [6.547, 4.897, 11.268], [3.9, 2.439, 23.495], [9.155, 4.144, 19.937], [2.611, 4.192, 23.865], [6.872, 9.334, 15.981], [1.235, 4.191, 22.396], [0.113, 9.442, 22.099], [7.892, 5.935, 21.905], [7.887, 9.436, 21.904], [5.272, 3.891, 11.104], [3.897, 9.439, 23.496], [4.035, 4.224, 19.931], [5.366, 5.94, 22.098], [5.051, 7.69, 23.916], [9.16, 0.645, 20.144], [2.639, 9.44, 21.913], [5.471, 4.165, 18.456], [2.728, 0.377, 15.759], [2.796, 2.477, 19.706], [5.334, 1.145, 12.007], [7.857, 7.688, 23.857], [9.538, 9.168, 18.66], [3.278, 8.129, 16.057], [1.234, 7.692, 22.397], [1.441, 7.727, 20.259], [2.606, 0.69, 23.867], [2.984, 9.423, 19.781], [3.408, 2.614, 12.416], [3.903, 5.939, 23.493], [6.643, 0.668, 20.214], [6.486, 4.191, 22.39], [6.902, 9.953, 17.898], [10.297, 7.692, 23.92], [5.053, 4.19, 23.918], [2.609, 7.692, 23.869], [5.568, 2.21, 14.499], [1.517, 4.112, 20.164], [9.145, 9.439, 23.488], [2.642, 5.943, 21.912], [0.115, 2.442, 22.099], [5.361, 9.442, 22.1], [1.606, 9.447, 18.314], [9.147, 2.441, 23.489], [9.833, 10.029, 14.808], [0.107, 0.537, 18.696], [5.049, 0.691, 23.92], [5.424, 0.895, 18.573], [7.856, 0.692, 23.853], [10.296, 0.691, 23.917], [0.515, 7.695, 18.49], [4.244, 2.501, 18.123], [7.858, 4.193, 23.866], [7.081, 7.722, 20.231], [6.478, 0.692, 22.388], [7.889, 2.449, 21.905], [7.9, 9.515, 19.749], [0.118, 5.943, 22.104], [10.3, 4.189, 23.919], [0.178, 3.635, 15.818], [1.232, 0.691, 22.395], [9.147, 5.939, 23.491], [6.748, 2.48, 18.243], [7.963, 0.003, 14.854], [6.481, 7.691, 22.387], [3.964, 7.724, 19.808], [2.984, 5.985, 19.71], [9.64, 6.55, 19.236], [8.204, 4.681, 15.091], [2.641, 2.438, 21.913], [7.986, 5.844, 19.905], [5.363, 2.442, 22.1], [8.159, 2.425, 19.738], [10.378, 5.745, 14.073], [5.967, 7.452, 15.823], [1.635, 6.049, 18.19], [1.13, 1.828, 15.896], [5.005, 10.102, 15.345], [7.577, 6.244, 16.355], [2.653, 4.4, 13.602], [3.896, 1.18, 14.09], [2.2, 7.657, 11.844], [6.524, 9.098, 12.152], [9.684, 5.789, 16.731], [1.556, 2.189, 18.002], [0.416, 8.943, 13.2], [9.541, 2.245, 18.25], [6.285, 3.979, 14.295], [4.142, 6.263, 15.974], [4.565, 4.978, 13.803], [4.01, 0.729, 20.015], [0.161, 4.256, 18.364], [6.631, 4.178, 20.229], [7.03, 5.686, 18.154], [0.004, 0.162, 16.567], [10.395, 6.79, 12.27], [1.458, 0.758, 20.244]]}, "structure_after_r2SCAN": {"cell_angstrom": [10.5, 10.5, 29.0], "elements": "O O O O O O O O Si O Si O O O Si O Si O O Si O Si O O Si Si Si O O O Si O O O Si O Si O O O Si O O O O O O O O Si Si Si Si O Si O O O O Si O O Si O Si O Si O O O Si Si Hf O O Hf Hf O O O O Hf O O O O O Hf O Hf O O O O Hf O O Hf O Hf O Hf O O O O O O Hf O O O O Hf Hf Hf O Hf O O Hf O O O Hf O Hf O O O Hf Hf O O Hf O Hf O O O Hf O Hf O O O Zr O Zr Zr Zr O O O O O O Zr Zr O O Y O O O Y O", "tags": "00101010110110110010100000011110010101010110100010100010111100111010101121212222121221211112112121121212221122221211212211212212212211211112121111111111111111111111111", "positions_angstrom": [[5.346, 7.885, 5.398], [6.791, 5.822, 5.799], [8.155, 0.831, 12.234], [0.037, 2.566, 6.614], [3.718, 5.987, 17.86], [3.437, 4.273, 8.033], [5.361, 5.425, 15.665], [1.665, 0.792, 5.646], [6.928, 7.808, 11.212], [7.798, 2.344, 10.16], [1.586, 2.216, 6.408], [7.322, 5.048, 9.823], [2.755, 10.379, 13.022], [2.336, 8.826, 7.145], [7.822, 0.886, 9.341], [1.697, 3.459, 9.78], [7.77, 0.373, 6.247], [4.191, 5.452, 5.775], [7.221, 4.241, 12.488], [1.474, 7.513, 7.621], [2.51, 5.894, 14.71], [8.383, 5.905, 6.068], [7.542, 0.557, 7.843], [5.347, 9.317, 7.595], [9.937, 8.491, 5.858], [5.214, 8.133, 8.71], [2.143, 9.734, 5.784], [7.924, 8.433, 15.666], [6.094, 6.458, 11.606], [3.941, 8.353, 9.709], [1.671, 9.534, 12.261], [5.153, 6.782, 7.794], [8.458, 3.424, 7.934], [3.61, 10.204, 17.774], [2.932, 2.97, 8.848], [1.772, 9.838, 10.602], [5.375, 6.476, 6.197], [8.497, 7.583, 11.424], [8.534, 5.994, 7.694], [2.265, 3.016, 14.569], [9.028, 3.075, 6.436], [6.665, 0.09, 10.115], [9.911, 4.812, 9.701], [8.937, 9.77, 5.948], [1.049, 5.005, 11.799], [9.098, 7.178, 5.322], [3.725, 9.862, 5.343], [1.899, 6.135, 6.842], [9.336, 0.565, 9.934], [8.52, 4.809, 8.804], [6.657, 0.205, 11.729], [2.922, 4.879, 6.602], [5.168, 9.394, 5.966], [10.449, 7.977, 7.313], [9.476, 5.376, 15.317], [0.84, 8.941, 5.08], [6.516, 8.056, 9.646], [10.192, 2.748, 11.393], [-0.233, 1.651, 14.04], [0.466, 4.001, 10.652], [6.382, 10.398, 5.533], [2.355, 1.893, 7.795], [2.429, 8.374, 10.246], [3.982, 2.113, 9.733], [9.012, 1.715, 11.103], [8.192, 1.866, 5.739], [4.556, 2.489, 11.209], [2.261, 3.598, 5.811], [1.6, 7.399, 9.24], [8.988, 4.465, 5.584], [3.168, 9.996, 16.229], [6.494, 4.901, 11.22], [3.322, 2.73, 23.376], [8.584, 4.429, 19.819], [2.033, 4.483, 23.746], [6.441, 9.748, 15.917], [0.656, 4.482, 22.276], [-0.466, 9.732, 21.979], [7.314, 6.225, 21.785], [7.308, 9.727, 21.784], [5.27, 3.889, 10.85], [3.318, 9.73, 23.376], [3.458, 4.505, 19.904], [4.787, 6.231, 21.978], [4.472, 7.98, 23.797], [8.631, 0.918, 19.99], [2.06, 9.73, 21.793], [4.904, 4.428, 18.487], [2.273, 0.746, 15.664], [2.216, 2.752, 19.615], [5.429, 1.277, 11.987], [7.278, 7.979, 23.737], [8.962, 9.448, 18.463], [2.65, 8.514, 15.955], [0.655, 7.983, 22.277], [0.873, 8.011, 20.105], [2.027, 0.98, 23.747], [2.382, 9.705, 19.668], [3.344, 2.658, 12.272], [3.324, 6.23, 23.374], [6.097, 0.954, 20.122], [5.907, 4.482, 22.271], [6.387, 10.33, 17.82], [9.719, 7.983, 23.801], [4.474, 4.481, 23.798], [2.03, 7.983, 23.749], [5.215, 2.458, 14.604], [0.943, 4.399, 20.043], [8.567, 9.73, 23.368], [2.064, 6.234, 21.792], [-0.464, 2.733, 21.98], [4.783, 9.733, 21.981], [1.027, 9.714, 18.16], [8.568, 2.732, 23.369], [9.385, 10.529, 14.491], [-0.444, 0.817, 18.507], [4.47, 0.982, 23.8], [4.859, 1.189, 18.519], [7.277, 0.983, 23.733], [9.717, 0.981, 23.797], [-0.068, 7.947, 18.292], [3.678, 2.801, 18.065], [7.28, 4.484, 23.746], [6.535, 8.012, 20.077], [5.9, 0.982, 22.268], [7.31, 2.739, 21.785], [7.367, 9.811, 19.633], [-0.461, 6.233, 21.984], [9.721, 4.48, 23.799], [-0.211, 4.077, 15.848], [0.653, 0.982, 22.275], [8.568, 6.229, 23.371], [6.178, 2.776, 18.17], [7.509, 0.434, 14.764], [5.902, 7.982, 22.267], [3.401, 8.027, 19.705], [2.416, 6.296, 19.632], [9.124, 6.832, 19.19], [7.862, 5.06, 15.039], [2.062, 2.728, 21.794], [7.432, 6.148, 19.776], [4.784, 2.733, 21.98], [7.628, 2.7, 19.621], [10.085, 6.129, 14.06], [5.431, 7.936, 16.017], [1.146, 6.341, 18.04], [0.71, 2.227, 15.762], [4.526, 10.391, 15.321], [7.065, 6.62, 16.228], [2.604, 4.572, 13.309], [3.581, 1.457, 14.075], [2.106, 7.884, 11.829], [6.465, 9.141, 12.156], [9.256, 6.296, 16.663], [1.015, 2.474, 17.87], [0.215, 9.316, 12.982], [8.983, 2.535, 18.112], [6.045, 4.173, 14.191], [3.694, 6.768, 16.049], [4.507, 4.889, 13.167], [3.436, 1.016, 19.939], [-0.389, 4.559, 18.28], [6.073, 4.49, 20.152], [6.536, 5.857, 17.986], [-0.462, 0.529, 16.303], [10.348, 7.038, 12.249], [0.876, 1.039, 20.096]]}, "run_times": ["melt and quench of 2 cells with the learned potential PET-MAD, 64 runs (167 atoms): 2,131 to 6,857 s each on 4 vCPUs (AMD EPYC, Intel Xeon).", "r²SCAN relaxation, 127 runs (167 atoms): 118 to 1,053 s each on 16 vCPUs (AMD EPYC, Intel Xeon).", "HSE06 single point, 4 runs (167 atoms): 379 to 1,100 s each on 16 vCPUs (AMD EPYC)."]}